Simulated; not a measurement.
{"formula": "LiLaZr2N4", "space_group": "Cmcm", "property": "band gap", "method": {"name": "HSE06, without phonons or spin–orbit coupling, but for the values that name the coupling", "program": "dft", "known_error": "In our tests on 27 semiconductors to which it gave under 1 eV, HSE06 missed the measured gap by 0.2 eV on average."}, "notes": ["HSE06's band edges were sought on its k-mesh, at points where the ground state's bands lie at or near their edges, and where its own levels pointed to a narrower gap. So a place that symmetry doesn't fix is usually taken from those bands, and is only rough.", "Coordinates of k are in the reciprocal axes of the conventional cell."], "structure": {"cell": {"a": 3.321, "b": 10.902, "c": 11.127}, "sites": [["Li", "4c", 0, 0.1626, 0.25], ["La", "4c", 0, 0.8968, 0.25], ["Zr", "8f", 0, 0.3652, 0.5569], ["N", "4a", 0, 0, 0], ["N", "4c", 0, 0.5645, 0.25], ["N", "8f", 0, 0.2611, 0.1086]], "relaxed_in": "r²SCAN", "starting_structure": "a calculated one from the Alexandria database"}, "values": {"band_gap_eV": 0.89, "gap_type": "indirect", "valence_top_at": "Γ", "conduction_bottom_at": "zone-boundary point k = (0, 1, 0)", "least_direct_gap_eV": 1.18, "least_direct_gap_at": "near k = (0, 0.89, 0)", "band_gap_with_spin_orbit_eV": 0.89}, "ground_state": {"method": "r²SCAN", "program": "dft", "energy_above_hull_meV_per_atom": 0, "band_gap_eV": 0.4, "magnetic_order": "none"}, "notes_on_the_results": {"notes": ["Spin–orbit coupling doesn't change the gap in r²SCAN on this structure, and so is taken not to change HSE06's."]}, "run_times": {"this_property": ["HSE06 single point with band energies (16 atoms, 96 k-points, bands at 1 k-point): 40 s on 16 vCPUs (Intel Xeon).", "r²SCAN+SOC single point with band energies (16 atoms, 80 k-points, with a search for the band edges over many further k-points): 19 s on 16 vCPUs (Intel Xeon).", "Together these used 16 vCPU-minutes.", "Of these, the runs added for a study of the band edges with spin–orbit coupling (methods run: r²SCAN+SOC) used 5.1 vCPU-minutes.", "A calculation may also rest on runs that weren't added for it."]}}